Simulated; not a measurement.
{"formula": "Rb3RuO3", "space_group": "Cmcm", "property": "effective masses", "method": {"name": "r²SCAN without spin–orbit coupling or phonons, as the bare bands' conductivity masses, averaged over each edge's carriers at 300 K", "program": "The DFT code and BoltzTraP2 26.3.1"}, "notes": ["A carrier's mass is the harmonic mean over directions.", "The distance to the next band is the least at one k-point, among the states within 0.1 eV of the edge.", "The moments are held in their order, which a real crystal may have lost at 300 K. Another order, even of nearly the same energy, can halve or double a heavy mass.", "Values are capped at 50 mₑ. A heavier mass is only rough, and the interpolation's noise can make it far too light.", "Coordinates of k are in the reciprocal axes of the conventional cell.", "The remaining notes are on the crystal's structure and ground state.", "r²SCAN can choose the wrong magnetic order, or give one to a crystal that really has none."], "caution": "Some of these results are doubtful; see the notes after them.", "structure": {"cell": {"a": 9.418, "b": 11.452, "c": 5.821}, "sites": [["Rb", "4c", 0, 0.1086, 0.25], ["Rb", "8g", 0.2018, 0.3856, 0.25], ["Ru", "4c", 0, 0.7007, 0.25], ["O", "4c", 0, 0.8644, 0.25], ["O", "8g", 0.176, 0.6376, 0.25]], "relaxed_in": "r²SCAN", "starting_structure": "a calculated one from the Alexandria database"}, "values": {"electron_mass_mₑ": 22, "electron_masses_by_direction_mₑ": {"along c": 12, "along a": 20, "along b": "over 50"}, "electron_density_of_states_mass_mₑ": 14, "effective_density_of_conduction_states_at_300_K_per_cm3": 1.3e+21, "conduction_bottom_at": "zone-boundary point k = (0, 0, 0.5)", "distance_to_the_next_conduction_band_of_its_spin_eV": 0.14, "hole_mass_mₑ": 23, "hole_masses_by_direction_mₑ": {"along c": 9.0, "along b": "over 50", "along a": "over 50"}, "hole_density_of_states_mass_mₑ": 13, "effective_density_of_valence_states_at_300_K_per_cm3": 1.2e+21, "valence_top_at": "Γ", "distance_to_the_next_valence_band_of_its_spin_eV": 0.31}, "ground_state": {"method": "r²SCAN", "program": "dft", "energy_above_hull_meV_per_atom": 0, "magnetic_order": "antiferromagnetic"}, "notes_on_the_results": {"notes": ["Electrons, whose edge lies at the zone-boundary point k = (0, 0, 0.5): 11.8 mₑ along c, 19.6 along a and 370 along b, with a harmonic mean of 21.7. Their density-of-states mass, with all bands and valleys, is 14.1 mₑ. At the edge's own wavevector, the next band of its spin lies 0.41 eV higher. Among the states within 0.1 eV of the edge, that vertical distance falls to about 0.14 eV.", "Holes, whose edge lies at Γ: 8.96 mₑ along c, 75 along b and 170 along a, with a harmonic mean of 22.9. Their density-of-states mass, with all bands and valleys, is 13.0 mₑ. At the edge's own wavevector, the next band of its spin lies 0.34 eV lower. Among the states within 0.1 eV of the edge, that vertical distance falls to about 0.31 eV.", "The gap of these bands, 1.01 eV, is well under HSE06's, 2.45, so their edges may be other states than the real ones, or have other shapes.", "The remaining notes are on the crystal's structure and ground state.", "Without a U, the gap in r²SCAN of a compound with moments on an open d shell can be several times too narrow.", "The ground state leaves out spin–orbit coupling, which is strong on Ru, and can change or remove the moments, and with them the order and any gap."], "on_the_method": {"known_error": "We have no test on magnets or on bands as narrow as its electrons' and holes', whose masses depend strongly on the functional, and whose real carriers often hop as small polarons."}}, "run_times": {"this_property": ["r²SCAN single point with band energies, 4 runs (14 atoms, 120 k-points, spin-polarised): from 26 s (bands at 39 k-points) to 82 s (bands at 320 k-points) on 16 vCPUs, summing to 3.0 min.", "BoltzTraP2, band interpolation and Boltzmann transport (14 atoms, 10 bands, 163 irreducible k-points): 4 s on 4 vCPUs (AMD EPYC).", "Together these used 47 vCPU-minutes."]}}